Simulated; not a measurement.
{"formula": "Ca4PdZn", "space_group": "P4/mmm", "property": "electric field gradients and quadrupole couplings", "method": {"name": "r²SCAN", "program": "our DFT code", "known_error": "In our tests on 74 crystals, 83 quadrupole couplings of various elements lay typically 10% from the measured ones, and within 25% four times in five, though small ones can be far off."}, "notes": ["The gradients are for atoms at rest. Vzz is the tensor's principal value of largest size. A coupling is the size of eQVzz/h, for the isotope's tabulated quadrupole moment Q (Stone, IAEA, INDC(NDS)-0833, 2021). A site's number counts its element's sites in the structure's order.", "The gradient at Pd is what is left of large parts that cancel. In our repeats of gradients over 0.3 × 10²¹ V/m² that passed our other checks, our DFT code's and VASP's sizes differed by over a quarter at 3 of 36 sites of Pd and 12 of 55 of Pt."], "caution": "Some of these results are doubtful; see the notes after them.", "structure": {"cell": {"a": 3.635, "c": 13.271}, "sites": [["Ca", "2g", 0, 0, 0.3649], ["Ca", "2h", 0.5, 0.5, 0.1259], ["Pd", "1a", 0, 0, 0], ["Zn", "1d", 0.5, 0.5, 0.5]], "relaxed_in": "r²SCAN", "starting_structure": "a calculated one from the Alexandria database"}, "values": {"sites": {"Ca1": {"Vzz_1e21_V_per_m2": 0.1, "asymmetry": 0.0, "isotope": "43Ca", "quadrupole_coupling_size_MHz": 0.094, "highest_NQR_line_MHz": 0.02}, "Ca2": {"Vzz_1e21_V_per_m2": 0.2, "asymmetry": 0.0, "isotope": "43Ca", "quadrupole_coupling_size_MHz": 0.202, "highest_NQR_line_MHz": 0.043}, "Pd": {"Vzz_1e21_V_per_m2": 0.19, "asymmetry": 0.0, "isotope": "105Pd", "quadrupole_coupling_size_MHz": 3.04, "highest_NQR_line_MHz": 0.913}, "Zn": {"Vzz_1e21_V_per_m2": 0.71, "asymmetry": 0.0, "Vzz_axis": "along c", "isotope": "67Zn", "quadrupole_coupling_size_MHz": 2.1, "highest_NQR_line_MHz": 0.63}}}, "ground_state": {"method": "r²SCAN", "program": "our DFT code", "energy_above_hull_meV_per_atom": 46, "magnetic_order": "none"}, "notes_on_the_results": {"notes": ["At Ca1, Ca2 and Pd, a coarser mesh of k-points may change the gradient by up to a quarter, or by 0.04 × 10²¹ V/m² where it is small."]}, "run_times": {"this_property": ["Our DFT code, r²SCAN single point with electric field gradients (6 atoms, 2,312 k-points): 11 s on 16 vCPUs (Intel Xeon).", "Our DFT code, r²SCAN single point with electric field gradients (6 atoms, 1,176 k-points): 26 s on 4 vCPUs (Intel Xeon).", "Together these used 4.7 vCPU-minutes."]}}